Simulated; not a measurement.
{"formula": "Tl2AuBr5", "space_group": "C2/m", "property": "spin–orbit splittings at the band edges", "method": {"name": "r²SCAN with spin–orbit coupling", "program": "dft", "known_error": "In our tests on 11 semiconductors with no atom heavier than tellurium, r²SCAN's split-off energies were typically 5% under the measured ones (in Carrier and Wei, arXiv:cond-mat/0403409), while its gaps are usually too narrow, and its spin splittings have had only one test against measurement (Sakano et al., arXiv:1205.3005)."}, "notes": ["The bands, and so the gap, were made self-consistent with spin–orbit coupling, with no atom moved.", "The crystal has an inversion, which with time reversal keeps every level twofold, so no band's spins are split.", "Coordinates of k are in the reciprocal axes of the conventional cell."], "caution": "The crystal's structure or ground state is in some doubt; see the notes after the results.", "structure": {"cell": {"a": 9.498, "b": 9.207, "c": 7.265, "beta": 128.47}, "sites": [["Tl", "4i", 0.2938, 0, 0.7112], ["Au", "2a", 0, 0, 0], ["Br", "2d", 0, 0.5, 0.5], ["Br", "8j", 0.0047, 0.19, 0.7651]], "relaxed_in": "r²SCAN+rVV10", "starting_structure": "a calculated one from the Alexandria database"}, "values": {"r²SCAN_gap_without_the_coupling_eV": 0.95, "r²SCAN_gap_with_the_coupling_eV": 0.9, "valence_top_at": "near k = (0.72, 0, 0.01)", "conduction_bottom_at": "zone-boundary point k = (0.5, 0.5, −0.5)", "valence_spin_splitting_meV": 0, "valence_spin_splitting_coefficient_α_eV_Å": 0, "conduction_spin_splitting_meV": 0, "conduction_spin_splitting_coefficient_α_eV_Å": 0}, "ground_state": {"method": "r²SCAN+rVV10", "program": "dft", "energy_above_hull_meV_per_atom": 20, "magnetic_order": "none"}, "notes_on_the_results": {"notes": ["Without the coupling, neither edge is a threefold level that lies clear of the other bands, so no split-off energy is given.", "The remaining notes are on the crystal's structure and ground state.", "In our tests on compounds of Rh, Ir, Pd, Pt or Au with oxygen or a halogen, so narrow a gap in r²SCAN+rVV10 was typically 45 to 65% narrower than HSE06's, which may itself be too wide."]}, "run_times": {"this_property": ["r²SCAN single point, 2 runs (8 atoms): 7 s (36 k-points) and 15 s (150 k-points) on 4 vCPUs (Intel Xeon).", "r²SCAN single point with band energies, 4 runs (8 atoms, 36 k-points): from 7 s (bands at 15 k-points) to 22 s (bands at 107 k-points) on 4 vCPUs (Intel Xeon), summing to 58 s.", "r²SCAN+SOC single point with band energies (8 atoms, 36 k-points, with a search for the band edges over many further k-points): 11 s on 16 vCPUs (Intel Xeon).", "Together these used 8.3 vCPU-minutes."]}}